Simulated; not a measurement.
{"formula": "Sr3Ca4Sn3N2", "space_group": "Cmmm", "property": "Bader charges", "method": {"name": "r²SCAN, with Bader's analysis of the density", "program": "our DFT code", "known_error": "In our tests on over 100 crystals, our DFT code's and VASP's mean charges of an element differed by 0.01 e in the median, and by about 0.3 e at most, in perchlorates, where our DFT code's match a calculation with all the electrons."}, "notes": ["Sites are numbered by element in the order of the structure's list, and are given only where an element's atoms differ by 0.05 e or more.", "A Bader charge is not an oxidation state: in a salt it's usually smaller, and in an alloy it also counts how the atoms share the space.", "Our own script averages the atoms' charges, and gives any maximum of the density on a bond between two like atoms of a non-metal or metalloid to those atoms.", "Electrons between the atoms, as in an electride, count as an atom's unless the density has a maximum there.", "The values leave out spin–orbit coupling."], "values": {"mean_charges_e": {"Sr": 1.33, "Ca": 1.35, "Sn": -1.77, "N": -2.04}, "charges_of_unlike_sites_e": {"Sn1": -2.43, "Sn2": -1.44}, "mean_basin_volumes_Å3": {"Sr": 20.0, "Ca": 15.6, "Sn": 50.5, "N": 21.1}}, "structure": {"cell": {"a": 5.15, "b": 24.803, "c": 4.95}, "sites": [["Sr", "2a", 0, 0, 0], ["Sr", "4i", 0, 0.3984, 0], ["Ca", "4i", 0, 0.2, 0], ["Ca", "4j", 0, 0.0989, 0.5], ["Sn", "2c", 0.5, 0, 0.5], ["Sn", "4j", 0, 0.2882, 0.5], ["N", "4i", 0, 0.1087, 0]], "relaxed_in": "r²SCAN", "starting_structure": "a calculated one from the Open Quantum Materials Database"}, "ground_state": {"method": "r²SCAN", "program": "our DFT code", "energy_above_hull_meV_per_atom": 27, "magnetic_order": "none"}, "run_times": {"this_property": ["Our DFT code, r²SCAN single point with Bader charges (12 atoms, 288 k-points): 13 s on 16 vCPUs (Intel Xeon)."]}}